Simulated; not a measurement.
{"formula": "Ba2GaSbAs", "space_group": "P2_1/m", "property": "optical response and colour of a metal", "method": {"name": "r²SCAN+rVV10", "program": "dft", "known_error": "In our tests on 21 metals, its reflectance near 633 nm missed the measured one by 4 percentage points in the median, but by 19 to 28 in copper, TiN and AuAl₂, and in an earlier test by 38 in VN."}, "notes": ["The spectrum is that of independent particles, without local fields or spin–orbit coupling. The free electrons' damping isn't calculated, but taken as 0.1 eV. The transitions between bands are smeared by 0.1 eV, and their lifetimes, which would smooth peaks and dips, are left out.", "A reflectance is a flat surface's at normal incidence, and the colour is that of its mirror reflection in daylight. They and ε are means over polarisations. The film is free-standing and has that mean ε, and the sunlight is AM1.5G. The sphere is far smaller than the wavelength, and a value for a range is a mean over photon energy. The dip is the lowest clear local minimum from 390 to 750 nm, and its place is only rough.", "The lowest plasmon is taken as the first energy at which ε₁ rises through zero with an ε₂ under 2, or under 5 if that zero is sharp. The strongest peak of energy loss can lie far higher. Over 8 eV ε₁ often grazes zero, so the plasmon can be many eV wide, and another zero could have counted. Its energy hasn't been tested against measurement."], "values": {"unscreened_plasma_energy_of_free_electrons_eV": 2.29, "least_unscreened_plasma_energy_over_polarisations_eV": 0.7, "polarisation_of_plasmon_and_onset": "in the direction in which the crystal conducts best", "lowest_plasmon_eV": 10.98, "interband_onset_eV": null, "reflectance_percent": {"450 nm": 36, "550 nm": 29, "633 nm": 29, "650 nm": 29}, "permittivity_at_633_nm": {"ε1": 7.3, "ε2": 6.3}, "dip_in_reflectance": {"wavelength_nm": 610, "reflectance_percent": 29}, "interband_ε2": {"0.5 eV": 3.9, "0.75 eV": 3.0, "1 eV": 7.4, "1.25 eV": 7.3, "1.5 eV": 7.2, "2 eV": 6.2, "3 eV": 9.6, "5 eV": 7.3}, "colour_CIELAB": {"L*": 62, "a*": 1, "b*": -7, "C*": 7}, "sunlight_absorbed_by_an_opaque_piece_percent": 66, "daylight_through_a_10_nm_film_percent": 50, "width_of_hyperbolic_range_eV": 0.37, "absorption_of_a_small_sphere_in_water_um2_per_um3": {"400 to 700 nm": 11, "700 to 1350 nm": 7.1}, "mean_interband_ε2_from_800_to_2500_nm": 5.9}, "structure": {"cell": {"a": 7.658, "b": 4.573, "c": 10.308, "beta": 107.31}, "sites": [["Ba", "2e", 0.2092, 0.25, 0.4003], ["Ba", "2e", 0.2511, 0.25, 0.9767], ["Ga", "2e", 0.5164, 0.25, 0.7176], ["Sb", "2e", 0.6826, 0.25, 0.2948], ["As", "2e", 0.8342, 0.25, 0.8317]], "relaxed_in": "r²SCAN+rVV10", "starting_structure": "a calculated one from the Alexandria database"}, "ground_state": {"method": "r²SCAN+rVV10", "program": "dft", "energy_above_hull_meV_per_atom": 87, "magnetic_order": "none"}, "notes_on_the_results": {"notes": ["The free electrons' plasma energy is 2.29 eV (3.7 along b, 1.4 at 44° from a and 0.7 at 27° from c). The plasmon is given for light polarised in the direction in which the crystal conducts best. That polarisation's ε₁ first rises through zero at 0.99 eV, but with an ε₂ of 7.8 that is too damped to count as a plasmon. The lowest zero that is sharp, or has little loss, is the plasmon at 10.98 eV.", "Up to 8 eV, the mean ε₂ of the transitions between bands has local peaks of 7.9 at 1.2 eV, 10 at 2.8 eV and 9.3 at 4.0 eV. For light polarised in the direction in which the crystal conducts best, the ε₂ of the transitions between bands is already over 1 at 0.3 eV, the lowest energy that is looked at, so no onset is given. A clear window, in which it stays under 1 just above the plasmon, is looked for only where the plasmon lies under 5 eV.", "At 633 nm, by axis, ε is 4.3 + 4.5i along b, 6.7 + 7.2i at 23° from a and 11 + 7.3i at 40° from c. Depending on the polarisation, the reflectance runs from 22 to 34%, a contrast of 12 points.", "The absorption of a small sphere of it in water has no strong, clear peak between 0.5 and 5 eV, but rises to 59 μm² per μm³ by 5 eV. The sphere's plasmon needs ε₁ near −3.5 and a small ε₂.", "From 0.45 eV to 0.82 eV the crystal is hyperbolic: ε₁ is negative for one polarisation and positive for another, and in both larger in size than ε₂. The loss matters least at 0.52 eV, where ε is −33 + 15i along b and 6.5 + 2.7i at 31° from a. Its lower end is set by the positive ε₁, and just beyond it ε is 4.9 + 5.3i at 34° from a. Its upper end is set by the negative ε₁, and just beyond it ε is −6.7 + 7.2i along b."]}, "run_times": {"this_property": ["r²SCAN+rVV10 single point with independent-particle optics (10 atoms, 180 k-points, 176 bands, k·p interpolation between the k-points): 78 s on 16 vCPUs (AMD EPYC)."]}}